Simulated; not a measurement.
{"formula": "In2Ga5Al", "space_group": "P-1", "property": "optical response and colour of a metal", "method": {"name": "r²SCAN", "program": "dft", "known_error": "In our tests on 21 metals, its reflectance near 633 nm missed the measured one by 4 percentage points in the median, but by 19 to 28 in copper, TiN and AuAl₂, and in an earlier test by 38 in VN."}, "notes": ["The spectrum is that of independent particles, without local fields or spin–orbit coupling. The free electrons' damping isn't calculated, but taken as 0.1 eV. The transitions between bands are smeared by 0.1 eV, and their lifetimes, which would smooth peaks and dips, are left out.", "A reflectance is a flat surface's at normal incidence, and the colour is that of its mirror reflection in daylight. They and ε are means over polarisations. The film is free-standing and has that mean ε, and the sunlight is AM1.5G. The sphere is far smaller than the wavelength, and a value for a range is a mean over photon energy.", "The lowest plasmon is taken as the first energy at which ε₁ rises through zero with an ε₂ under 2, or under 5 if that zero is sharp. The strongest peak of energy loss can lie far higher. Over 8 eV ε₁ often grazes zero, so the plasmon can be many eV wide, and another zero could have counted. Its energy hasn't been tested against measurement."], "values": {"unscreened_plasma_energy_of_free_electrons_eV": 8.42, "least_unscreened_plasma_energy_over_polarisations_eV": 7.71, "polarisation_of_plasmon_and_onset": "in the direction in which the crystal conducts best", "lowest_plasmon_eV": 12.88, "interband_onset_eV": null, "reflectance_percent": {"450 nm": 84, "550 nm": 82, "633 nm": 82, "650 nm": 81}, "permittivity_at_633_nm": {"ε1": -37, "ε2": 36}, "interband_ε2": {"0.5 eV": 130, "0.75 eV": 74, "1 eV": 54, "1.25 eV": 46, "1.5 eV": 44, "2 eV": 34, "3 eV": 9.9, "5 eV": 1.6}, "plasmonic_quality_−ε1/ε2_at_633_nm": 1.0, "colour_CIELAB": {"L*": 93, "a*": 0, "b*": -1, "C*": 1}, "sunlight_absorbed_by_an_opaque_piece_percent": 16, "daylight_through_a_10_nm_film_percent": 9, "width_of_hyperbolic_range_eV": 0.0, "absorption_of_a_small_sphere_in_water_um2_per_um3": {"400 to 700 nm": 4.7, "700 to 1350 nm": 1.7}, "mean_interband_ε2_from_800_to_2500_nm": 63}, "structure": {"cell": {"a": 4.397, "b": 6.038, "c": 6.588, "alpha": 81.88, "beta": 76.18, "gamma": 76.08}, "sites": [["In", "2i", 0.2531, 0.4889, 0.7498], ["Ga", "1a", 0, 0, 0], ["Ga", "2i", 0.1148, 0.7936, 0.377], ["Ga", "2i", 0.3752, 0.214, 0.1328], ["Al", "1f", 0.5, 0, 0.5]], "relaxed_in": "r²SCAN", "starting_structure": "a calculated one from the Alexandria database"}, "ground_state": {"method": "r²SCAN", "program": "dft", "energy_above_hull_meV_per_atom": 96, "magnetic_order": "none"}, "notes_on_the_results": {"notes": ["The free electrons' plasma energy is 8.42 eV (9.4 at 39° from c, 8.0 at 34° from b and 7.7 at 53° from a). The plasmon is given for light polarised in the direction in which the crystal conducts best. With the transitions between bands, the lowest plasmon lies at 12.88 eV, where that polarisation's ε₁ rises through zero and ε₂, with the free electrons' part, is 0.13.", "For light polarised in the direction in which the crystal conducts best, the ε₂ of the transitions between bands is already over 1 at 0.3 eV, the lowest energy that is looked at, so no onset is given. A clear window, in which it stays under 1 just above the plasmon, is looked for only where the plasmon lies under 5 eV.", "At 633 nm, depending on the polarisation, the reflectance runs from 79 to 83%, a contrast of 4 points.", "The absorption of a small sphere of it in water has no strong, clear peak between 0.5 and 5 eV, but rises to 45 μm² per μm³ by 5 eV. The sphere's plasmon needs ε₁ near −3.5 and a small ε₂."]}, "run_times": {"this_property": ["r²SCAN single point with independent-particle optics (8 atoms, 384 k-points, 192-point k-mesh for the optics, 97 bands, k·p interpolation between the k-points): 57 s on 16 vCPUs (AMD EPYC)."]}}